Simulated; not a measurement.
{"formula": "CuScO2", "space_group": "P6_3/mmc", "property": "point defect", "of": {"defect": "Zr on Sc's site"}, "method": {"name": "DD-RSH-CAM supercell at one k-point, with the atoms held where r²SCAN left them after a search in PBEsol, and corrected for its size", "program": "VASP 6.6.1, with our DFT code for the band gap and the permittivities, and pydefect 0.10.1 for the correction", "known_error": "Seventeen donors' levels were 0.19 eV from measured ones on average, but the six deeper than 0.1 eV were 0.4 off and the worst 1.7."}, "notes": ["Charges from +1 to −1 were calculated, in a supercell of 72 atoms whose images lie 9.6 Å apart. There, at one mean-value k-point, away from Γ, VASP relaxed nine defect structures with PBEsol, and then, with r²SCAN, the best at each charge that the defect held. A relaxation stops, often at its first step in the second functional, once it is predicted to gain under 4 meV more in the first or 8 meV in the second, and that gain is counted. One that runs out of steps may have up to 50 meV left. The size correction (after Kumagai and Oba) uses a static permittivity of 8.0 to 14.7 by axis.", "Where Zr has a partly filled d or f shell, its levels are less sure, since its structures and spins are r²SCAN's, and a hybrid too can misplace such a shell.", "Only the nearest neighbours are listed, so longer bonds may be left out.", "The remaining notes are on the crystal's structure and ground state.", "r²SCAN binds monovalent Cu in oxides too weakly against divalent Cu and the metal, by about 0.1 eV for each Cu atom in our test against measurement. So it makes Cu₂O unstable against CuO and Cu, though the real one is stable.", "r²SCAN puts Cu's and Ag's filled d levels too high, so such a compound's gap is typically 0.8 to 1.5 eV too narrow, and can close."], "structure": {"cell": {"a": 3.216, "c": 11.351}, "sites": [["Cu", "2c", "1/3", "2/3", 0.25], ["Sc", "2a", 0, 0, 0], ["O", "4f", "1/3", "2/3", 0.0895]], "relaxed_in": "r²SCAN", "starting_structure": "a measured one from the Crystallography Open Database"}, "values": {"host_band_gap_eV": 4.68, "stable_charges": [1, -1], "transition_levels": [{"charges": "+1/-1", "above_valence_band_eV": 3.46, "below_conduction_band_eV": 1.22}]}, "ground_state": {"method": "r²SCAN", "program": "our DFT code", "energy_above_hull_meV_per_atom": 12, "magnetic_order": "none"}, "notes_on_the_results": {"notes": ["VASP then ran DD-RSH-CAM on three of the defect's structures and on the perfect cell, with the atoms held. Those are the states that were stable in r²SCAN or might become so, and the hybrid hasn't tested any other charge. The valence-band top is the perfect cell's highest level, moved by r²SCAN's step from its k-point to the true top, and the gap of 4.7 eV is DD-RSH-CAM's by our DFT code. DD-RSH-CAM's share of exact exchange falls from 100% at short range to 18% at long range, which is the inverse of the crystal's electronic permittivity, and is half way between at 0.3 Å. In our tests DD-RSH-CAM gives Cu₂O its measured gap, but makes those of CuCl, CuBr and CuI 0.5 to 0.8 eV too wide.", "As the Fermi level rises through the gap, the defect's charge goes from +1 to −1. (+1/−1) lies 3.46 eV above the valence-band top and 1.22 eV below the conduction-band bottom. It takes more than one electron at once (negative U), and there the charge 0 lies 0.20 eV higher.", "Counting from the valence-band top, the study from r²SCAN's energies, in HSE06's gap of 3.7 eV, has (+1/−1) at 2.48 eV. That puts (+1/−1) 1.19 eV below HSE06's conduction-band bottom.", "At a charge of +1, it has 6 O at 2.10 Å, where Sc had 6 O at 2.12 Å. At a charge of −1, it has 6 O at 2.10 to 2.24 Å, where Sc had 6 O at 2.12 Å, and lies 0.4 Å off the site."]}, "run_times": {"this_property": ["Our DFT code, r²SCAN DFPT permittivity and Born charges with their ground state (8 atoms, 243 k-points, further k-points of its own for the field's response): 7 s on 16 vCPUs (AMD EPYC).", "Our DFT code, RPA@r²SCAN dielectric matrix at one q-point with its ground state (8 atoms, 9 k-points, 913 empty bands, 150 eV screening cutoff): 10 s on 16 vCPUs (AMD EPYC).", "Our DFT code, DD-RSH-CAM single point (8 atoms, 98 k-points): 22 s on 16 vCPUs (AMD EPYC).", "Our DFT code, DD-RSH-CAM's screened stand-in single point with band energies (8 atoms, 98 k-points, bands at 4 k-points): 32 s on 16 vCPUs (AMD EPYC).", "Our DFT code, r²SCAN single point (8 atoms, 98 k-points): 5 s on 4 vCPUs (AMD EPYC).", "Our DFT code, HSE06 single point with band energies (8 atoms, 98 k-points, bands at 4 k-points): 30 s on 16 vCPUs (AMD EPYC).", "Our DFT code, r²SCAN single point with band energies (8 atoms, 243 k-points, bands at 4 k-points): 5 s on 4 vCPUs (AMD EPYC).", "Our DFT code, r²SCAN DFPT Γ-point phonons, permittivity and Born charges with their ground state (8 atoms, 243 k-points, further k-points of its own for the field's response): 18 s on 16 vCPUs (AMD EPYC).", "pydefect, finite-size charge corrections, 10 runs: 2 to 3 s each on 4 vCPUs, summing to 21 s.", "Its runs, timed or not, include those on the perfect crystal, and the semilocal search for the defect's structures."]}}